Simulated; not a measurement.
{"formula": "C4H6O2S2", "space_group": "P-1", "property": "relaxed structure and formation energy", "method": {"name": "r²SCAN+rVV10", "program": "dft", "known_error": "On molecular and organic crystals with hydrogen in our tests, none with a Hubbard U, it put 14 formation energies 0.1 eV per atom below their measured enthalpies, and made volumes 5% too small, on average. Its competing phases and elements may have used any of our builds. Put on one zero, their energies agreed within 0.13 meV per atom in nine of ten, but about one magnetic run in fifty ended in another state."}, "notes": ["The hull is built from a list of measured and predicted phases of these elements, in the same method. Most of those were relaxed by a learned potential and then loosely by DFT, which in a few left the potential's cell as it was.", "The formation energy leaves out zero-point energy, which matters with so much hydrogen.", "The cohesive energy is relative to free atoms, and not to free molecules.", "An organic compound can lie far above the hull and still keep, since its bonds change only over high barriers.", "A label such as C1 counts that element's sites, in the structure's order.", "The formation energy is relative to graphite, H₂ molecules, O₂ molecules and orthorhombic S₈.", "Our list of phases has no other structure of this formula, so none was compared.", "In a crystal of molecules, the gap in r²SCAN+rVV10 was typically 35 to 45% narrower than by G₀W₀ in our tests."], "structure": {"cell": {"a": 5.173, "b": 5.676, "c": 10.468, "alpha": 84.91, "beta": 90.05, "gamma": 71.25}, "sites": [["C", "2i", 0.0518, 0.2211, 0.1156], ["C", "2i", 0.1043, 0.3863, 0.2109], ["C", "2i", 0.1312, 0.3708, 0.786], ["C", "2i", 0.1574, 0.2479, 0.3455], ["H", "2i", 0.0578, 0.2223, 0.7582], ["H", "2i", 0.2245, 0.356, 0.4119], ["H", "2i", 0.2164, 0.9085, 0.0443], ["H", "2i", 0.2432, 0.3144, 0.8776], ["H", "2i", 0.2907, 0.4273, 0.1821], ["H", "2i", 0.3056, 0.0608, 0.3477], ["O", "2i", 0.1614, 0.7258, 0.9489], ["O", "2i", 0.2594, 0.0164, 0.1077], ["S", "2i", 0.1656, 0.7832, 0.6036], ["S", "2i", 0.3718, 0.4075, 0.6621]], "relaxed_in": "r²SCAN+rVV10", "before_relaxation": {"source": "a measured one from the Crystallography Open Database", "space_group": "P-1", "cell": {"a": 5.291, "b": 5.784, "c": 10.625, "alpha": 86.33, "beta": 89.82, "gamma": 70.46}, "sites": [["C", "2i", 0.0498, 0.2201, 0.1178], ["C", "2i", 0.0993, 0.3845, 0.2133], ["C", "2i", 0.1346, 0.3757, 0.7811], ["C", "2i", 0.1509, 0.2509, 0.3449], ["H", "2i", 0.0666, 0.2425, 0.7604], ["H", "2i", 0.2145, 0.3457, 0.4042], ["H", "2i", 0.2236, 0.9344, 0.0532], ["H", "2i", 0.2269, 0.3305, 0.8646], ["H", "2i", 0.2628, 0.425, 0.1883], ["H", "2i", 0.2881, 0.0858, 0.3416], ["O", "2i", 0.1545, 0.7252, 0.9476], ["O", "2i", 0.2532, 0.0147, 0.1112], ["S", "2i", 0.1666, 0.7746, 0.6052], ["S", "2i", 0.3729, 0.4091, 0.6613]]}}, "values": {"formation_energy_eV_per_atom": -0.37, "energy_above_hull_meV_per_atom": 133, "cohesive_energy_eV_per_atom": 4.42, "band_gap_eV": 2.7, "gap_is_direct": false, "least_direct_gap_eV": 2.8, "density_g_per_cm3": 1.72, "volume_Å3_per_atom": 10.35, "magnetic_order": "none", "dimensions_of_bonding": 0, "is_polar": false, "nearest_neighbours_Å": {"H–O": 1.01, "C–H": 1.09, "C–O": 1.23, "C–S": 1.81}, "neighbours": {"C1": "2 O at 1.23 and 1.31 Å (124° apart) and 1 C at 1.51 Å", "C2": "1 H at 1.10 Å and 3 C (1 at 1.51, 1 at 1.52 and 1 at 1.53 Å)", "C3 and C4": "2 H at 1.09 Å (110° apart), 1 C at 1.52 to 1.53 Å and 1 S at 1.81 to 1.84 Å (C–C–S 106 to 110°)", "H1, H2, H4, H5 and H6": "1 C at 1.09 to 1.10 Å", "H3": "1 O at 1.01 Å, facing 1 O at 1.59 Å (O–H···O 177°)", "O1": "1 C at 1.23 Å", "O2": "1 H at 1.01 Å and 1 C at 1.31 Å", "S1 and S2": "1 C at 1.81 to 1.84 Å and 1 S at 2.09 Å (C–S–S 92 to 97°)"}, "lowest_mixture_of_other_formulas": [{"formula": "H2O", "space_group": "R-3", "share_of_atoms": 0.429, "formation_energy_eV_per_atom": -1.067, "structure_is_from": "the Materials Project"}, {"formula": "C", "share_of_atoms": 0.25}, {"formula": "CH4", "space_group": "I-43m", "share_of_atoms": 0.179, "formation_energy_eV_per_atom": -0.258, "structure_is_from": "the Materials Project"}, {"formula": "S", "share_of_atoms": 0.143}], "energy_above_that_mixture_meV_per_atom": 133}, "measured": ["Measured at 153 K: a = 5.291 Å, b = 5.784 Å, c = 10.625 Å, α = 86.33°, β = 89.82° and γ = 70.46° (Siemeling et al., Dalton Transactions, 2009; COD 7002493). The relaxed volume is 5.2% smaller. In the measured cell, the relaxed fractional coordinates put every atom but H within 0.07 Å of its measured place, and every H within 0.20 Å. A measured place of H is often rough, above all where it was found with X-rays, which hardly see H and put it too near the atom that it is bonded to.", "Measured: volume 10.92 Å³/atom (153 K, diffraction)."], "notes_on_the_results": {"notes": ["DFT reaches this structure both by itself and after a learned potential has taken the relaxation's first steps. No distortion of lower symmetry was looked for, except any that an order of spins or orbitals brings, so the crystal may be unstable against one.", "Its volume ends 5% smaller than in the measured structure from which it began. The calculation leaves out thermal and zero-point expansion.", "The strongest bonds, judged by their lengths, form separate C₄H₆O₂S₂ groups, and the shortest contact between those is H–O at 1.59 Å. Between atoms other than H it is O–O at 2.60 Å.", "No moments survive from a start with parallel spins.", "The band gap is indirect, from the zone-boundary point k = (0, 0.5, 0.5) to the zone-boundary point k = (0, 0, 0.5). The least direct gap lies at a point near k = (0.06, 0.18, −0.43). Here k is in the reciprocal axes of the conventional cell."]}, "run_times": {"relaxation_and_ground_state": ["The learned potential PET-MAD, first guess at the structure, which DFT may not use (28 atoms): 23 s on 4 vCPUs (AMD EPYC).", "r²SCAN+rVV10 single point, 2 runs (28 atoms, 32 k-points, spin-polarised): 8 to 10 s each on 16 vCPUs (AMD EPYC).", "r²SCAN+rVV10 relaxation, 5 runs (28 atoms): from 6 s (32 k-points, 2 steps) to 19 s (32 k-points, 15 steps) on 16 vCPUs (AMD EPYC), summing to 61 s.", "r²SCAN+rVV10 single point with band energies, 3 runs (28 atoms, 32 k-points): from 5 s (bands at 15 k-points) to 12 s (bands at 131 k-points) on 16 vCPUs (AMD EPYC), summing to 27 s.", "Together these used 30 vCPU-minutes."]}}